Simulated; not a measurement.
{"formula": "Ca5(O2)(PO4)3", "space_group": "P6_3/m", "property": "orbital make-up of the electronic states", "method": {"name": "r²SCAN, with Löwdin's projections of the states", "program": "our DFT code", "known_error": "In our tests on 61 crystals, our DFT code and VASP agreed within 0.05 eV on a centre and 1 point on a share nine times in ten, but another choice of orbitals often changes a share by 10 to 60% of itself, and typically moves a centre by 0.1 eV, or by 0.3 for an early metal's d and 0.7 for a metal's p."}, "notes": ["Our DFT code projects the states on free atoms' orbitals, made orthogonal by Löwdin's method, and our own script averages over energy, so counts and shares are approximate.", "A shell's centre is the mean energy of the middle 80% of its filled states, over all its element's atoms, and its marks are the means around their 10% and 90% points. Its count includes its share of the bonds, so a formally empty shell has one too.", "What a shell has below the lowest energy that is counted, as in the 2s bands of N, O and F, is left out, so its count can be short.", "Energies are from the Fermi level, and states are counted down to −12 eV. A shell may have gaps between its marks, so its centre is a mean and needn't be a level. Weight in a distant band can pull a mark far out, and the centre too.", "Densities of states are of both spins, and are converged to about 5%, except beside narrow peaks and in dips. Those at the Fermi level are averaged over about 0.1 eV, so beside a steep edge they take in its tail.", "The rest of the states lies in shells that aren't named, such as most elements' outer s, or in no orbital, as between the atoms. Most metals' empty p shells aren't projected on, so their neighbours' counts and shares take in part of that weight.", "The empty d shell of Ca is projected on for the shares, and not for the counts.", "The d shell of Ca is wide enough to take in part of the neighbours' states, so its weight at the Fermi level can be too high.", "The remaining notes are on the crystal's structure and ground state.", "r²SCAN can give a metal moments that are too large, or that the real one lacks, and can choose the wrong order."], "caution": "The crystal's structure or ground state is in some doubt; see the notes after the results.", "structure": {"cell": {"a": 9.424, "c": 6.892}, "sites": [["Ca", "4f", "1/3", "2/3", 0.0014], ["Ca", "6h", 0.0026, 0.2501, 0.25], ["P", "6h", 0.4018, 0.3706, 0.25], ["O", "4e", 0, 0, 0.095], ["O", "6h", 0.1554, 0.6691, 0.25], ["O", "6h", 0.5321, 0.1236, 0.25], ["O", "12i", 0.0871, 0.3465, 0.5695]], "relaxed_in": "r²SCAN", "starting_structure": "a guess, made by putting other elements into another crystal's structure, and relaxing or resizing it with learned potentials"}, "values": {"filled_shells": {"P 3p": {"electrons_per_atom": 1.0, "centre_eV": -6.13, "lower_mark_eV": -6.7, "upper_mark_eV": -4.5}, "O 2p": {"electrons_per_atom": 5.0, "centre_eV": -3.93, "lower_mark_eV": -7.0, "upper_mark_eV": -1.8}}, "states_at_the_fermi_level_per_eV_per_atom": 0.052, "mean_states_per_eV_per_atom_in_ranges_from_the_fermi_level": {"−1.5 to 0 eV": 0.071, "−0.3 to 0 eV": 0.047, "0 to 0.3 eV": 0.047, "0 to 1.5 eV": 0.03}, "shares_at_the_fermi_level_percent": {"O 2p": 93, "Ca 3d": 5, "the rest": 2}, "states_at_the_fermi_level_per_eV_per_atom_of_its_element": {"Ca 3d": 0.011, "P 3p": 0.0, "O 2p": 0.075}}, "ground_state": {"method": "r²SCAN", "program": "our DFT code", "energy_above_hull_meV_per_atom": 4, "magnetic_order": "ferromagnetic", "kind_of_order_is_decided_in_this_method": false}, "notes_on_the_results": {"notes": ["Within 1.5 eV of the Fermi level the density of states, per eV and atom and averaged over about 0.1 eV, is highest (0.35) at the lower end of that range. Within 1.5 eV of the Fermi level it is lowest (0.000) at the upper end of that range.", "The remaining notes are on the crystal's structure and ground state.", "The magnetic order is undecided, since the lowest states are too close to rank with confidence.", "The crystal's O₂ or O₃ groups have unpaired electrons, which r²SCAN spreads into a band. The superoxides of K, Rb and Cs are really insulators (Kováčik et al., 2012, arXiv:1206.1423), and this crystal may well be one too."]}, "run_times": {"this_property": ["Our DFT code, r²SCAN single point with density of states, 2 runs (44 atoms, 5×5×5 k-mesh, 640-point k-mesh for the density of states, spin-polarised): 2.4 to 2.5 min each on 16 vCPUs (AMD EPYC).", "Of these, the runs added for the analysis of the shells (methods run: r²SCAN) used 38 vCPU-minutes.", "Of these, the runs added for the analysis of the Fermi level (methods run: r²SCAN) used 40 vCPU-minutes.", "A calculation may also rest on runs that weren't added for it."]}}